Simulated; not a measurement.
{"formula": "Ag2ZnSiS4", "space_group": "Pc", "property": "point defect", "of": {"defect": "Al on Si's site"}, "method": {"name": "r²SCAN supercell at one k-point, searched from several starting structures in PBEsol, corrected for its size, and set against HSE06's band edges", "program": "VASP 6.6.1, with our DFT code for the band edges and the permittivity, and pydefect 0.10.1 for the correction", "known_error": "Twenty-four acceptors' levels were 0.26 eV from measured ones on average, and mostly too deep; formation energies were 0.5 eV off for Schottky and Frenkel pairs, nearly all in halides, and a like calculation of neutral oxygen vacancies was 0.8 eV off."}, "notes": ["Charges from +3 to −1 were calculated, in a supercell of 64 atoms whose images lie 12.1 Å apart. There, at one mean-value k-point, away from Γ, VASP relaxed 13 defect structures with PBEsol, and then, with r²SCAN, the best at each charge that the defect held. A relaxation stops, often at its first step in the second functional, once it is predicted to gain under 4 meV more in the first or 8 meV in the second, and that gain is counted. One that runs out of steps may have up to 50 meV left. The size correction (after Kumagai and Oba) uses a static permittivity of 8.5 to 8.7 by axis.", "The remaining notes are on the crystal's structure and ground state.", "r²SCAN puts Cu's and Ag's filled d levels too high, so such a compound's gap is typically 0.6 to 1.1 eV too narrow, and can close."], "values": {"host_band_gap_eV": 2.95, "stable_charges": [1, -1], "further_charges_may_be_stable": true, "transition_levels": [{"charges": "+1/-1", "above_valence_band_eV": 0.16, "below_conduction_band_eV": 2.8}], "formation_energy_with_fermi_level_at_valence_band_top_eV": {"+2": 1.65, "+1": 1.19, "0": 1.37, "-1": 1.5}, "formation_energy_with_fermi_level_in_mid_gap_eV": 0.03, "growth_for_these_energies": {"favours_the_defect": "most", "chemical_potentials_from_elements_at_0_K_eV": {"Al": -3.4, "Si": -2.46}, "in_equilibrium_with": ["elemental S", "solid ZnS from the Materials Project", "solid AgAlS₂ from the Materials Project", "solid Ag₈SiS₆ from the Materials Project"]}}, "structure": {"cell": {"a": 6.427, "b": 6.553, "c": 10.163, "beta": 128.8}, "sites": [["Ag", "2a", 0, 0.1536, 0], ["Ag", "2a", 0.234, 0.3205, 0.7475], ["Zn", "2a", 0.7418, 0.3142, 0.242], ["Si", "2a", 0.4979, 0.184, 0.4951], ["S", "2a", 0.1529, 0.1994, 0.4816], ["S", "2a", 0.4096, 0.3156, 0.2733], ["S", "2a", 0.6124, 0.1265, 0.0075], ["S", "2a", 0.8166, 0.3406, 0.7188]], "relaxed_in": "r²SCAN", "starting_structure": "a calculated one from the Materials Project"}, "ground_state": {"method": "r²SCAN", "program": "our DFT code", "energy_above_hull_meV_per_atom": 0, "magnetic_order": "none"}, "notes_on_the_results": {"notes": ["Aligned by the mean electrostatic potential, HSE06's valence-band top lies 0.52 eV below r²SCAN's, and its conduction-band bottom 0.20 eV above r²SCAN's, whose gap is 2.24 eV with the supercell's settings. Unless it is said below, a deep level stays put while those edges move, so its depth changes by that edge's shift.", "The level (+1/−1) takes more than one electron at once, but there the charge 0 lies 0.03 eV higher, so near that a negative U isn't shown.", "At a charge of −1, it has 4 S at 2.24 Å, where Si had 4 S at 2.14 Å. At a charge of +1, it has 4 S at 2.17 to 2.31 Å, where Si had 4 S at 2.14 Å, and lies 0.4 Å off the site, and one S atom has moved 1.0 Å off its site.", "With the Fermi level less than 1.45 eV below the conduction-band bottom its energy is below zero, so it would form until it had pushed the Fermi level back.", "At a charge of +2, where it isn't stable, the last carriers may be the band's own, which only so small a cell holds near the defect. The level (+1/−1) lies inside r²SCAN's own valence band, and would leave the gap if it moved with that edge to HSE06's. This Al has no valence electron left to give once the defect's charge is −1, so at +1 the further holes are on the host's atoms, some of which may have formed a new bond. Only the nearest neighbours are listed, so longer bonds may be left out. HSE06 often makes so wide a gap too narrow, by a few tenths of an eV or, in the widest, by over 2 eV, so levels may lie further from one edge or both than is given, and one just inside the true gap may be missed. The edges' error also passes into the formation energies of charged states, and of those with a shallow or localised carrier."]}, "run_times": {"this_property": ["Our DFT code, r²SCAN single point (16 atoms, 36 k-points): 14 s on 4 vCPUs (AMD EPYC).", "Our DFT code, HSE06 single point with band energies (16 atoms, 36 k-points, bands at 1 k-point): 2.1 min on 16 vCPUs (AMD EPYC).", "Our DFT code, r²SCAN single point with band energies (16 atoms, 60 k-points, bands at 4 k-points): 22 s on 4 vCPUs (AMD EPYC).", "Our DFT code, r²SCAN DFPT Γ-point phonons, permittivity and Born charges with their ground state (16 atoms, 48 k-points, further k-points of its own for the field's response): 1.8 min on 16 vCPUs (AMD EPYC).", "pydefect, finite-size charge corrections, 14 runs: 2 to 3 s each on 4 vCPUs (AMD EPYC), summing to 31 s.", "Its runs, timed or not, include those on the perfect crystal, and any on an element, but not those behind its hull of competing phases."]}}